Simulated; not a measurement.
{"formula": "Ba6IrS2Br3", "space_group": "C2/m", "property": "Bader charges", "method": {"name": "r²SCAN+rVV10, with Bader's analysis of the density", "program": "our DFT code", "known_error": "In our tests on over 100 crystals, our DFT code's and VASP's mean charges of an element differed by 0.01 e in the median, and by about 0.3 e at most, in perchlorates, where our DFT code's match a calculation with all the electrons."}, "notes": ["A Bader charge is not an oxidation state: in a salt it's usually smaller, and in an alloy it also counts how the atoms share the space.", "Our own script averages the atoms' charges, and gives any maximum of the density on a bond between two like atoms of a non-metal or metalloid to those atoms.", "Electrons between the atoms, as in an electride, count as an atom's unless the density has a maximum there.", "The values leave out spin–orbit coupling.", "The remaining notes are on the crystal's structure and ground state.", "r²SCAN+rVV10 can give a metal moments that are too large, or that the real one lacks, and can choose the wrong order."], "caution": "The crystal's structure or ground state is in some doubt; see the notes after the results.", "values": {"mean_charges_e": {"Ba": 1.29, "Ir": -2.2, "S": -1.49, "Br": -0.87}, "mean_basin_volumes_Å3": {"Ba": 29.5, "Ir": 44.4, "S": 36.9, "Br": 42.0}}, "structure": {"cell": {"a": 7.945, "b": 13.655, "c": 8.233, "beta": 109.38}, "sites": [["Ba", "4i", 0.2561, 0, 0.781], ["Ba", "8j", 0.2294, 0.1574, 0.2121], ["Ir", "2a", 0, 0, 0], ["S", "4g", 0, 0.3311, 0], ["Br", "2d", 0, 0.5, 0.5], ["Br", "4h", 0, 0.1736, 0.5]], "relaxed_in": "r²SCAN+rVV10", "starting_structure": "a calculated one from the Alexandria database"}, "ground_state": {"method": "r²SCAN+rVV10", "program": "our DFT code", "energy_above_hull_meV_per_atom": 13, "magnetic_order": "ferromagnetic", "kind_of_order_is_decided_in_this_method": false}, "notes_on_the_results": {"notes": ["The remaining notes are on the crystal's structure and ground state.", "The magnetic order is undecided, since a rougher run with opposed spins, which are slight within the atomic spheres, ended near or below parallel spins and wasn't followed up.", "Spin–orbit coupling takes the ground state's density of states at the Fermi level from 0.38 to 0.26 per eV per atom."]}, "run_times": {"this_property": ["Our DFT code, r²SCAN+rVV10 single point with Bader charges (12 atoms, 240 k-points, spin-polarised): 2.4 min on 16 vCPUs (Intel Xeon)."]}}